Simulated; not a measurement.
{"formula": "Hf3Pd", "space_group": "Cmcm", "property": "optical response and colour of a metal", "method": {"name": "r²SCAN", "program": "dft", "known_error": "In our tests on 21 metals, its reflectance near 633 nm missed the measured one by 4 percentage points in the median, but by 19 to 28 in copper, TiN and AuAl₂, and in an earlier test by 38 in VN."}, "notes": ["The spectrum is that of independent particles, without local fields or spin–orbit coupling. The free electrons' damping isn't calculated, but taken as 0.1 eV. The transitions between bands are smeared by 0.1 eV, and their lifetimes, which would smooth peaks and dips, are left out.", "A reflectance is a flat surface's at normal incidence, and the colour is that of its mirror reflection in daylight. They and ε are means over polarisations. The film is free-standing and has that mean ε, and the sunlight is AM1.5G. The sphere is far smaller than the wavelength, and a value for a range is a mean over photon energy.", "The lowest plasmon is taken as the first energy at which ε₁ rises through zero with an ε₂ under 2, or under 5 if that zero is sharp. The strongest peak of energy loss can lie far higher. Over 8 eV ε₁ often grazes zero, so the plasmon can be many eV wide, and another zero could have counted. Its energy hasn't been tested against measurement."], "caution": "The crystal's structure or ground state is in some doubt; see the notes after the results.", "values": {"unscreened_plasma_energy_of_free_electrons_eV": 2.5, "least_unscreened_plasma_energy_over_polarisations_eV": 2.05, "polarisation_of_plasmon_and_onset": "along a", "lowest_plasmon_eV": 14.89, "interband_onset_eV": null, "reflectance_percent": {"450 nm": 57, "550 nm": 58, "633 nm": 59, "650 nm": 59}, "permittivity_at_633_nm": {"ε1": -0.9, "ε2": 26}, "interband_ε2": {"0.5 eV": 56, "0.75 eV": 54, "1 eV": 43, "1.25 eV": 33, "1.5 eV": 32, "2 eV": 25, "3 eV": 15, "5 eV": 8.8}, "plasmonic_quality_−ε1/ε2_at_633_nm": 0.03, "colour_CIELAB": {"L*": 80, "a*": 1, "b*": 1, "C*": 1}, "sunlight_absorbed_by_an_opaque_piece_percent": 41, "daylight_through_a_10_nm_film_percent": 19, "width_of_hyperbolic_range_eV": 0.0, "absorption_of_a_small_sphere_in_water_um2_per_um3": {"400 to 700 nm": 14, "700 to 1350 nm": 4.1}, "mean_interband_ε2_from_800_to_2500_nm": 43}, "structure": {"cell": {"a": 3.228, "b": 11.064, "c": 9.167}, "sites": [["Hf", "4c", 0, 0.0647, 0.25], ["Hf", "8f", 0, 0.3704, 0.0451], ["Pd", "4c", 0, 0.7704, 0.25]], "relaxed_in": "r²SCAN", "starting_structure": "a guess, made by putting other elements into a known structure and scaling its cell"}, "ground_state": {"method": "r²SCAN", "program": "dft", "energy_above_hull_meV_per_atom": 59, "magnetic_order": "none"}, "notes_on_the_results": {"notes": ["The free electrons' plasma energy is 2.50 eV (3.1 along a, 2.0 along b and 2.3 along c). The plasmon is given for light polarised along a, where the crystal conducts best. That polarisation's ε₁ first rises through zero at 0.44 eV, but with an ε₂ of 57 that is too damped to count as a plasmon. The lowest zero that is sharp, or has little loss, is the plasmon at 14.89 eV.", "Up to 8 eV, the mean ε₂ of the transitions between bands has a local peak of 8.9 at 5.6 eV. For light polarised along a, the ε₂ of the transitions between bands is already over 1 at 0.3 eV, the lowest energy that is looked at, so no onset is given. A clear window, in which it stays under 1 just above the plasmon, is looked for only where the plasmon lies under 5 eV.", "At 633 nm, by axis, ε is 3.5 + 30i along a, −2.5 + 24i along b and −3.8 + 23i along c.", "The absorption of a small sphere of it in water has no strong, clear peak between 0.5 and 5 eV, but rises to 51 μm² per μm³ by 5 eV. The sphere's plasmon needs ε₁ near −3.5 and a small ε₂.", "From 3.85 eV to 4.64 eV, ε₁ is negative for one polarisation and positive for another, and that is the widest of several such stretches. But to count as hyperbolic it has to be larger in size than ε₂ in both, and no such range is 0.05 eV wide. Within that stretch it comes nearest at 4.12 eV, where ε is −1.8 + 6.9i along a, 0.49 + 7.8i along b and 1.4 + 6.7i along c.", "The remaining notes are on the crystal's structure and ground state.", "Another structure of this formula, one from Alexandria in space group P4/mmm, lies 17 meV per atom below the crystal."]}, "run_times": {"this_property": ["r²SCAN single point with independent-particle optics (8 atoms, 432 k-points, 216-point k-mesh for the optics, 185 bands, k·p interpolation between the k-points): 4.0 min on 4 vCPUs (Intel Xeon)."]}}